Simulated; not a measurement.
{"formula": "Sc3NiSi3", "space_group": "C2/m", "property": "vacancy", "of": {"defect": "Si vacancy", "site": ["Si", "4i", 0.382, 0, 0.924], "charge": 0}, "method": {"name": "r²SCAN supercell, relaxed in a fixed cell", "program": "dft", "known_error": "In 25 pure metals the vacancy's energy was 0.3 eV from the measured one on average and up to 1.1 eV off; no alloy or metallic compound was checked, and of magnetic compounds only two oxides, whose O vacancies were 0.3 and 0.9 eV too high."}, "notes": ["It is in a supercell of 70 atoms that repeats every 9.8 Å.", "In the compound the chemical potential of Si is at most its element's, and wherever it is lower, the vacancy costs less by as much.", "An element's sites are numbered in the order in which the structure lists them."], "caution": "Some of these results are doubtful; see the notes after them.", "structure": {"cell": {"a": 9.789, "b": 3.975, "c": 12.787, "beta": 110.3}, "sites": [["Sc", "4i", 0.0263, 0, 0.3795], ["Sc", "4i", 0.1002, 0, 0.9209], ["Sc", "4i", 0.2431, 0, 0.2266], ["Ni", "4i", 0.2555, 0, 0.5954], ["Si", "4i", 0.3664, 0, 0.4546], ["Si", "4i", 0.382, 0, 0.924], ["Si", "4i", 0.4596, 0, 0.7627]], "relaxed_in": "r²SCAN", "starting_structure": "a calculated one from the Materials Project"}, "values": {"formation_energy_with_its_atom_put_in_its_element_eV": 2.63, "the_same_with_no_atom_moved_eV": 2.69, "element_as": "Si (space group Fd-3m)", "change_of_net_moment_muB": null}, "ground_state": {"method": "r²SCAN", "program": "dft", "energy_above_hull_meV_per_atom": 0, "magnetic_order": "none"}, "notes_on_the_results": {"notes": ["Of the sites that DFT relaxed, the cheapest is Si2.", "Relaxing moves the nearest atoms: 2 Si by 0.02 Å inwards on average; 5 Sc by under 0.01 Å on average.", "A learned potential (PET-OMat) gave DFT its first guesses, and found no other low minimum by pushing the atoms around this vacancy. Also relaxed: Si1, 0.33 eV higher (its largest move is Sc's 0.21 Å); Si3, 0.38 eV higher (its largest move is Ni's 0.31 Å). That comparison is only on the relaxation's coarser k-points.", "It came out with a moment of 1.6 μB, which isn't settled, since r²SCAN gives false moments to some non-magnetic metals."]}, "run_times": {"this_property": ["The learned potential PET-OMat, relaxations of a supercell with a vacancy (69 atoms, 3 defect positions): 43 s on 16 vCPUs (AMD EPYC).", "r²SCAN relaxation in a fixed cell, 6 runs (18 k-points): from 56 s (69 atoms, 5 steps) to 2.6 min (69 atoms, spin-polarised, 4 steps) on 16 vCPUs (AMD EPYC), summing to 7.5 min.", "r²SCAN single point, 15 runs: from 32 s (69 atoms, 18 k-points) to 10 min (69 atoms, 160 k-points, spin-polarised) on 16 vCPUs (AMD EPYC), summing to 37 min.", "r²SCAN single point (14 atoms, 90 k-points): 19 s on 4 vCPUs (AMD EPYC).", "Together these used 12 vCPU-hours.", "Its runs, timed or not, include those on the perfect crystal, but not any shared ones behind its element's energy."]}}